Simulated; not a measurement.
{"formula": "Li4SrP2", "space_group": "R-3m", "property": "lattice thermal conductivity", "of": {"temperature_K": 300}, "method": {"name": "the phonons' Boltzmann equation with three-phonon, four-phonon and isotope scattering, and wave-like tunnelling between branches, on forces from r²SCAN", "program": "The DFT code, phono3py 4.13 and FourPhonon 1.3, with our own scripts for the force constants", "known_error": "In our test of r²SCAN near 300 K on 44 crystals that are bonded in three dimensions, it lay typically 13% above single crystals' measured values and 50% above polycrystals', and one in ten was off by a factor of 2."}, "notes": ["The crystal is taken as perfectly ordered, and any mixing of its elements on one kind of site, as in a solid solution, would usually lower the conductivity, and greatly if their masses differ widely.", "The conductivity is a mean over directions, for the perfect lattice as it is at 0 K, whether or not that survives to this temperature.", "The force constants were fitted to the forces in 114 randomly displaced supercells, with Born charges found by perturbation theory with r²SCAN.", "The strongest bonds set the cubic forces' share, which says little of a loosely held atom.", "The carriers' medians are weighted by the heat that each mode carries, and that of the free path needn't be the product of the other two. These medians follow whichever modes still carry the heat, so more scattering can raise them.", "Branches are counted from the lowest at each wavevector.", "The phonons' mesh has 1,521 wavevectors, and a listed mode's share of the heat is that of all its equivalent wavevectors together. The modes nearest Γ also stand for the longer waves that the mesh misses, so their shares, and those of the lowest frequencies, depend on the mesh.", "Tunnelling between branches is in the conductivity, and is left out of the shares of the heat and of the medians.", "An element's sites are numbered in the order in which the structure lists them.", "Wavevectors q are in the reciprocal axes of the conventional cell.", "The remaining notes are on the crystal's structure and ground state.", "The gap in r²SCAN is typically 20 to 30% too narrow, by our tests."], "values": {"conductivity_W_per_m_K": 3.7, "conductivity_by_axis_W_per_m_K": {"a": 4.2, "b": 4.2, "c": 2.8}, "isotopically_pure_conductivity_W_per_m_K": 3.8, "conductivity_in_100_nm_grains_W_per_m_K": 2.6, "conductivity_by_axis_within_one_100_nm_grain_W_per_m_K": {"a": 3.2, "b": 3.2, "c": 1.6}, "frequency_below_which_heat_is_carried_in_100_nm_grains_cm-1": {"50%": 93, "90%": 238}, "percent_of_heat_by_the_lowest_three_branches_in_100_nm_grains": 55, "lattice_thermal_diffusivity_mm2_per_s": 1.9, "isochoric_heat_capacity_MJ_per_m3_K": 1.99, "heat_carriers": {"median_free_path_nm": 23, "median_speed_km_per_s": 3.5, "median_lifetime_ps": 6.6, "percent_of_heat_capacity_that_carries_half_the_heat": 0.69}, "frequency_below_which_heat_is_carried_cm-1": {"50%": 60, "90%": 211}, "percent_of_heat_by_frequency_cm-1": {"0 to 50": 42, "50 to 100": 24, "100 to 150": 8, "150 to 200": 15, "200 to 250": 5, "250 to 300": 3, "over 300": 3}, "percent_of_heat_by_branch": {"1": 20, "2": 24, "3": 24, "4": 4, "5": 6, "6": 3, "7 to 21": 20}, "modes_that_carry_the_most_heat": [{"branch": 3, "at": "q = (1/13, 0, 0)", "equivalent_wavevectors": 6, "frequency_cm-1": 45, "speed_km_per_s": 6.0, "lifetime_ps": 22, "percent_of_heat": 5.8}, {"branch": 3, "at": "q = (0, 0, 1/3)", "equivalent_wavevectors": 2, "frequency_cm-1": 31, "speed_km_per_s": 6.4, "lifetime_ps": 75, "percent_of_heat": 5.0}, {"branch": 2, "at": "q = (1/13, 0, 1/3)", "equivalent_wavevectors": 6, "frequency_cm-1": 34, "speed_km_per_s": 4.2, "lifetime_ps": 38, "percent_of_heat": 3.9}, {"branch": 2, "at": "q = (0, 1/13, 1/3)", "equivalent_wavevectors": 6, "frequency_cm-1": 35, "speed_km_per_s": 4.1, "lifetime_ps": 36, "percent_of_heat": 3.6}, {"branch": 1, "at": "q = (1/13, 0, 0)", "equivalent_wavevectors": 6, "frequency_cm-1": 24, "speed_km_per_s": 3.5, "lifetime_ps": 40, "percent_of_heat": 3.6}, {"branch": 2, "at": "q = (1/13, 0, 0)", "equivalent_wavevectors": 6, "frequency_cm-1": 29, "speed_km_per_s": 4.0, "lifetime_ps": 25, "percent_of_heat": 3.0}, {"branch": 3, "at": "q = (0, 1/13, 1/3)", "equivalent_wavevectors": 6, "frequency_cm-1": 49, "speed_km_per_s": 5.5, "lifetime_ps": 15, "percent_of_heat": 2.7}, {"branch": 3, "at": "q = (1/13, 0, 1/3)", "equivalent_wavevectors": 6, "frequency_cm-1": 51, "speed_km_per_s": 5.4, "lifetime_ps": 12, "percent_of_heat": 2.1}], "heat_capacity_weighted_anharmonic_linewidth_percent_of_frequency": 2.3, "cubic_forces_at_classical_thermal_displacements_percent_of_harmonic": 19, "four_phonon_percent_of_heat_carrying_phonons_scattering": 7, "tunnelling_percent_of_conductivity": 6}, "structure": {"cell": {"a": 4.284, "c": 23.526}, "sites": [["Li", "6c", 0, 0, 0.1377], ["Li", "6c", 0, 0, 0.4298], ["Sr", "3a", 0, 0, 0], ["P", "6c", 0, 0, 0.2458]], "relaxed_in": "r²SCAN", "starting_structure": "a calculated one from the Materials Project"}, "ground_state": {"method": "r²SCAN", "program": "dft", "energy_above_hull_meV_per_atom": 0, "magnetic_order": "none"}, "notes_on_the_results": {"notes": ["The conductivity would be 7% higher without four-phonon scattering, and 1% lower in the relaxation-time approximation.", "Our own correction for the longest sound waves, which phono3py's mesh samples poorly, gives 13% of the conductivity.", "The grains' walls are taken to scatter every phonon. The conductivity in grains includes 0.23 W/(m K) of tunnelling, which was calculated again with the walls' scattering added to the modes' widths. The values by axis within one grain include tunnelling.", "Tunnelling isn't calculated again for the mean values without four-phonon scattering and with one isotope of each element, but is held at 0.23 W/(m K).", "By the fitted force constants, the lowest optical mode at Γ is 118 cm⁻¹, moving the atoms mostly perpendicular to c, with 50% of its kinetic energy on Sr, 32% on P and 17% on Li (11% on Li1); and the lowest mode of the waves that double the cell, at q = (0, 0, 3/2), is 56 cm⁻¹, moving the atoms mostly perpendicular to c, with 78% of its kinetic energy on Sr and 18% on P. A mode can be low because its atoms are heavy, so these shares needn't show which atom is held most loosely.", "A separate calculation of its harmonic spectrum, by frozen waves, found no imaginary mode at its own wavevectors."]}, "run_times": {"this_property": ["Drawing of randomly displaced supercells: 1 s on 4 vCPUs (AMD EPYC).", "r²SCAN single point, 106 runs: from 7 s (21 atoms, 16 k-points) to 19 s (35 atoms, 12 k-points) on 4 vCPUs (AMD EPYC), summing to 20 min.", "r²SCAN single point, 12 runs (35 atoms): from 6 s (16 k-points) to 10 s (3×3×3 k-mesh) on 16 vCPUs (AMD EPYC), summing to 93 s.", "r²SCAN DFPT permittivity and Born charges with their ground state (7 atoms, 196 k-points, further k-points of its own for the field's response): 11 s on 16 vCPUs (AMD EPYC).", "phono3py and FourPhonon, phonon Boltzmann transport with three-phonon scattering and randomly sampled four-phonon processes, after a fit of force constants to given forces (7 atoms, 1,521 three-phonon q-points): 3.4 min on 16 vCPUs (Intel Xeon).", "Together these used 2.7 vCPU-hours."]}}